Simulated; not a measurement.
{"material": "LaRh2Si2", "space_group": "I4/mmm (139)", "method": "Plane-wave PAW DFT in our DFT code, on a perfect, fully ordered crystal, which may really be disordered, or stable only at another pressure or temperature. The main method, r²SCAN, relaxed it at 0 K within its space group, and searched its primitive cell for a lower electronic or magnetic state. Its Fermi surface is in r²SCAN, PBEsol, LAK (the meta-GGA of Lebeda, Aschebrock and Kümmel), HSE06 and r²SCAN with spin–orbit coupling, all from that structure and any moments, with no further search. Spin–orbit coupling is left out unless it's named. The interpolated bands were cut into sheets at a row of energies, for a thermal mean at 295 K, and Chambers's formula was summed over the electrons' semiclassical orbits on them, without magnetic breakdown. Except in any section on phonons, the scattering isn't calculated. Every state is assumed to have either the same mean free path λ or the same relaxation time, whose size then cancels from the weak-field Hall coefficient.", "definitions": "The Hall tensor R is that of E = (R B) × J, and is negative for electrons. Its mean is a third of its trace. The Hall density is 1/|eR|, from that mean, and counts the carriers only for a single round pocket. ρλ is the resistivity times an equal path, and its mean is that of the mean conductivity. The Hall mobility is the size of the mean R over the mean resistivity, so in an anisotropic metal it mixes directions. It's left out where the anisotropy is extreme, or puts it above the mobility for every choice of axes. The ballistic conductance is per area of the named plane. x lies along a, y in the plane of a and b, and z at right angles to both.", "tests": "Our tests, as shares of a Hall tensor's largest component (or of 0.5e-10 m³/C, if that is more), for assumed scattering: in the main method, finer meshes and sheets moved about 4,000 metals' tensors at 0 K by a median 0.3%, about one in 100 by over 10%, and the worst by 56%. Our own sum over the triangles stands in for the orbits where the usual sheets failed, where ρλ differs over tenfold between directions, or where the tensors at 0 and 295 K lie very far apart. In PBEsol, VASP with BoltzTraP2 repeated 131 cells of up to 8 atoms within a median 2.5% for equal paths and 5% for equal times, though a tenth were over about 20% off, and the worst 73%. The finer settings moved the mean transverse magnetoresistance at 100 T nm by a median 0.3% of itself and up to 20%, where it's over 0.001%. HSE06's k-mesh is twice as coarse as the others', and neither it nor the phonons' meshes were tested.", "lab_check": "Our Hall coefficients missed their lab check, which was fixed beforehand for equal paths. In 15 nonmagnetic compounds at room temperature, two of them silicides and none an aluminide, the main method's differed from the measured ones by a median 59%, with one sign wrong, and 5 of 14 elements' signs were wrong too. For equal times the compounds' differed by 57%, with no sign wrong. With the phonons' own scattering they differed by 39%, with no sign wrong, in the 14 that gave a value. Most of the measurements are of films or were read off figures, and three doubtful ones were left out. Other studies of three of our worst misses, which we looked for only afterwards, differ from those used by up to tenfold and lie nearer to ours, so these figures may overstate our errors up to twofold.", "series": ["Crystals in I4/mmm with 2 Rh, 2 Si and 1 X in the primitive cell: Hall coefficients", "Crystals in I4/mmm with 1 La, 2 Si and 2 X in the primitive cell: Hall coefficients"], "doubts": ["Some of these results are doubtful; see the notes after them."], "with_the_phonons'_scattering": "Its phonons weren't calculated, so its stability is unchecked too.", "Hall_coefficient_at_295_K_for_assumed_scattering_1e-10_m3_C": {"r²SCAN": {"equal_mean_free_paths": {"field along a": 2.98, "field along c": -4.42, "mean": 0.509}, "equal_relaxation_times": {"field along a": 5.49, "field along c": 2.32, "mean": 4.43}}, "PBEsol": {"equal_mean_free_paths": {"field along a": 2.51, "field along c": -4.69, "mean": 0.111}, "equal_relaxation_times": {"field along a": 5.03, "field along c": 1.87, "mean": 3.98}}, "LAK": {"equal_mean_free_paths": {"field along a": 3.23, "field along c": -4.43, "mean": 0.675}, "equal_relaxation_times": {"field along a": 5.75, "field along c": 2.67, "mean": 4.72}}, "HSE06": {"equal_mean_free_paths": {"field along a": 4.07, "field along c": -3.87, "mean": 1.43}, "equal_relaxation_times": {"field along a": 5.63, "field along c": 4.52, "mean": 5.26}}, "r²SCAN with spin–orbit coupling": {"equal_mean_free_paths": {"field along a": 2.93, "field along c": -4.51, "mean": 0.453}, "equal_relaxation_times": {"field along a": 5.33, "field along c": 2.0, "mean": 4.22}}}, "its_mean_for_equal_paths": {"sign": "All 5 methods with a value have it positive, though they share that assumption.", "range_across_methods_1e-10_m3_C": 1.32, "as_percent_of_their_mean_size": 210.0}, "from_that_mean": {"r²SCAN": {"sign": "as of holes", "Hall_density_1e22_per_cm3": 12.3, "Hall_density_per_atom": 2.16, "Hall_mobility_for_each_nm_of_path_cm2_V_s": 0.323}, "LAK": {"sign": "as of holes", "Hall_density_1e22_per_cm3": 9.24, "Hall_density_per_atom": 1.63, "Hall_mobility_for_each_nm_of_path_cm2_V_s": 0.417}, "HSE06": {"sign": "as of holes", "Hall_density_1e22_per_cm3": 4.38, "Hall_density_per_atom": 0.771, "Hall_mobility_for_each_nm_of_path_cm2_V_s": 0.801}, "r²SCAN with spin–orbit coupling": {"sign": "as of holes", "Hall_density_1e22_per_cm3": 13.8, "Hall_density_per_atom": 2.43, "Hall_mobility_for_each_nm_of_path_cm2_V_s": 0.286}}, "by_band_in_r²SCAN_for_equal_paths": {"about": "The bands near the Fermi level, upwards in energy, but for those with next to no part. Two that a screw axis sticks together on a face of the zone count as one.", "bands": [{"percent_of_the_conductivity": 28.3, "part_of_the_mean_Hall_coefficient_1e-10_m3_C": 1.57}, {"percent_of_the_conductivity": 66.3, "part_of_the_mean_Hall_coefficient_1e-10_m3_C": -0.182}, {"percent_of_the_conductivity": 5.4, "part_of_the_mean_Hall_coefficient_1e-10_m3_C": -0.881}]}, "magnetoresistance": {"about": "The rise of the resistivity in a field, in % and to no finer than 0.001, for equal paths. It depends only on the field times the path. A mean is over fields and currents along x, y and z. These values have no lab check.", "transverse_mean": {"r²SCAN": {"100 T nm": 0.83, "1000 T nm": 26.0}, "PBEsol": {"100 T nm": 0.86, "1000 T nm": 28.0}, "LAK": {"100 T nm": 0.81, "1000 T nm": 25.0}, "HSE06": {"100 T nm": 0.63, "1000 T nm": 17.0}, "r²SCAN with spin–orbit coupling": {"100 T nm": 0.78, "1000 T nm": 26.0}}, "longitudinal_mean": {"r²SCAN": {"100 T nm": 0.32, "1000 T nm": 11.0}, "PBEsol": {"100 T nm": 0.34, "1000 T nm": 12.0}, "LAK": {"100 T nm": 0.3, "1000 T nm": 11.0}, "HSE06": {"100 T nm": 0.21, "1000 T nm": 11.0}, "r²SCAN with spin–orbit coupling": {"100 T nm": 0.29, "1000 T nm": 11.0}}, "in_r²SCAN_at_100_T_nm": {"field along x": {"current along x": 0.39, "current along y": 1.0, "current along z": 0.69}, "field along y": {"current along x": 1.0, "current along y": 0.39, "current along z": 0.69}, "field along z": {"current along x": 0.77, "current along y": 0.77, "current along z": 0.19}}}, "Fermi_surface": {"r²SCAN": {"rho_lambda_1e-16_ohm_m2": {"along a": 19.9, "along c": 11.1, "mean": 15.8}, "mean_speed_1e5_m_s": 5.39, "ballistic_conductance_1e15_S_m2": {"(001)": 0.568, "(100)": 0.401, "(110)": 0.392, "(101)": 0.446, "(111)": 0.421}}, "PBEsol": {"rho_lambda_1e-16_ohm_m2": {"along a": 19.1, "along c": 10.9, "mean": 15.3}, "mean_speed_1e5_m_s": 5.0, "ballistic_conductance_1e15_S_m2": {"(001)": 0.583, "(100)": 0.415, "(110)": 0.407, "(101)": 0.46, "(111)": 0.437}}, "LAK": {"rho_lambda_1e-16_ohm_m2": {"along a": 20.6, "along c": 11.3, "mean": 16.2}, "mean_speed_1e5_m_s": 5.58, "ballistic_conductance_1e15_S_m2": {"(001)": 0.556, "(100)": 0.39, "(110)": 0.38, "(101)": 0.434, "(111)": 0.408}}, "HSE06": {"rho_lambda_1e-16_ohm_m2": {"along a": 25.0, "along c": 11.3, "mean": 17.8}, "mean_speed_1e5_m_s": 7.21, "ballistic_conductance_1e15_S_m2": {"(001)": 0.549, "(100)": 0.336, "(110)": 0.325, "(101)": 0.384, "(111)": 0.356}}, "r²SCAN with spin–orbit coupling": {"rho_lambda_1e-16_ohm_m2": {"along a": 20.0, "along c": 11.2, "mean": 15.8}, "mean_speed_1e5_m_s": 5.34, "ballistic_conductance_1e15_S_m2": {"(001)": 0.566, "(100)": 0.399, "(110)": 0.39, "(101)": 0.444, "(111)": 0.419}}}, "at_0_K": {"Hall_coefficient_1e-10_m3_C": {"r²SCAN": {"equal_mean_free_paths": {"field along a": 2.24, "field along c": -6.08, "mean": -0.53}, "equal_relaxation_times": {"field along a": 5.53, "field along c": 2.31, "mean": 4.46}}}, "largest_change_of_a_component_with_finer_meshes_and_sheets_in_r²SCAN": {"equal_mean_free_paths": {"1e-10_m3_C": 0.006, "percent_of_the_largest_component": 0.1}, "equal_relaxation_times": {"1e-10_m3_C": 0.005, "percent_of_the_largest_component": 0.1}}}, "copper_calculated_likewise": {"Hall_coefficient_at_295_K_1e-10_m3_C": {"with_the_phonons'_scattering": {"r²SCAN": -0.399, "PBEsol": -0.389, "RPBE": -0.477}, "equal_mean_free_paths": {"r²SCAN": -0.357, "PBEsol": -0.358, "LAK": -0.35, "HSE06": -0.375}, "equal_relaxation_times": {"r²SCAN": -0.452, "PBEsol": -0.453, "LAK": -0.444, "HSE06": -0.472}}, "transverse_magnetoresistance_at_100_T_nm_percent": {"r²SCAN": 0.027, "PBEsol": 0.027, "LAK": 0.027, "HSE06": 0.028}}, "structure_in_r²SCAN": {"conventional_cell": {"lengths_A": [4.1232, 4.1232, 10.3614], "angles_deg": [90.0, 90.0, 90.0]}, "primitive_vectors_A": [[-2.0616, 2.0616, 5.1807], [2.0616, -2.0616, 5.1807], [2.0616, 2.0616, -5.1807]], "fractional_sites": [["La", 0.0, 0.0, 0.0], ["Rh", 0.75, 0.25, 0.5], ["Rh", 0.25, 0.75, 0.5], ["Si", 0.3698, 0.3698, 0.0], ["Si", 0.6302, 0.6302, 0.0]]}, "notes_on_the_results": {"doubts": ["For a field along at least one axis, the Hall coefficient's sign depends on the scattering.", "In r²SCAN its bands' parts of the mean Hall coefficient for equal paths nearly cancel, so unequal scattering could change even its sign."]}, "run_times": ["r²SCAN relaxation of the crystal, with a search for lower electronic states, in our DFT code (5 atoms): 241 s on 32 vCPUs (AMD EPYC).", "r²SCAN Fermi sheets at 295 K, with their orbits in a magnetic field, in our DFT code (5 atoms): 192 s on 16 vCPUs (AMD EPYC).", "r²SCAN Fermi sheets at 0 K, with their orbits in a magnetic field, in our DFT code, 2 runs (5 atoms): 19 to 125 s each on 16 vCPUs (AMD EPYC, Intel Xeon).", "PBEsol Fermi sheets at 295 K, with their orbits in a magnetic field, in our DFT code (5 atoms): 137 s on 16 vCPUs (Intel Xeon).", "LAK Fermi sheets at 295 K, with their orbits in a magnetic field, in our DFT code (5 atoms): 126 s on 16 vCPUs (Intel Xeon).", "HSE06 Fermi sheets at 295 K, with their orbits in a magnetic field, in our DFT code (5 atoms): 113 s on 16 vCPUs (AMD EPYC).", "r²SCAN with spin–orbit coupling Fermi sheets at 295 K, with their orbits in a magnetic field, in our DFT code (5 atoms): 193 s on 16 vCPUs (Intel Xeon)."]}